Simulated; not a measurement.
{"formula": "K3Li3MgI8", "space_group": "R-3m", "property": "relaxed structure and formation energy", "method": {"name": "r²SCAN+rVV10", "program": "our DFT code"}, "notes": ["A learned potential took the relaxation's first steps, and DFT finished it. No distortion of lower symmetry was looked for, except any that an order of spins or orbitals brings, so the crystal may be unstable against one.", "The values with spin–orbit coupling rest on a further run, with no atom moved. All the others leave it out. In our tests on six compounds, our DFT code and VASP differed by 0.01 eV per atom on average in the coupling's effect on the formation energy.", "The hull is built from a list of measured and predicted phases of these elements, in the same method. Most of those were relaxed by a learned potential and then loosely by DFT, which in a few left the potential's cell as it was.", "A label such as I1 counts that element's sites, in the structure's order.", "The formation energy is relative to bcc K, bcc Li, hcp Mg and solid I₂.", "Our list of phases has no other structure of this formula, so none was compared.", "The gap of a halide in r²SCAN+rVV10 is typically 25 to 35% too narrow, by our tests.", "With spin–orbit coupling a gap in r²SCAN+rVV10 is usually too narrow, so it needn't be nearer the real one than the gap without."], "structure": {"cell": {"a": 8.771, "c": 23.859}, "sites": [["K", "9d", 0.5, 0, 0.5], ["Li", "9e", 0.5, 0, 0], ["Mg", "3a", 0, 0, 0], ["I", "6c", 0, 0, 0.2639], ["I", "18h", 0.1636, 0.8364, 0.0681]], "relaxed_in": "r²SCAN+rVV10", "before_relaxation": {"source": "a calculated one from the Alexandria database", "space_group": "R-3m", "cell": {"a": 8.906, "c": 24.33}, "sites": [["K", "9d", 0.5, 0, 0.5], ["Li", "9e", 0.5, 0, 0], ["Mg", "3a", 0, 0, 0], ["I", "6c", 0, 0, 0.2647], ["I", "18h", 0.1623, 0.8377, 0.067]]}}, "values": {"formation_energy_eV_per_atom": -1.439, "energy_above_hull_meV_per_atom": 30, "cohesive_energy_eV_per_atom": 2.84, "band_gap_eV": 3.98, "gap_is_direct": true, "least_direct_gap_eV": 3.98, "density_g_per_cm3": 3.69, "volume_Å3_per_atom": 35.32, "magnetic_order": "none", "formation_energy_with_spin_orbit_eV_per_atom": -1.423, "band_gap_with_spin_orbit_eV": 3.64, "least_direct_gap_with_spin_orbit_eV": 3.64, "dimensions_of_bonding": 3, "is_polar": false, "nearest_neighbours_Å": {"Mg–I": 2.97, "Li–I": 3.03, "K–I": 3.43}, "neighbours": {"K": "6 I (2 at 3.43 and 4 at 3.44 Å) [KI₆ octahedron, angles 78 to 102°]", "Li": "6 I at 3.03 Å [LiI₆ octahedron, angles 85 to 95°]", "Mg": "6 I at 2.97 Å [MgI₆ octahedron]", "I1": "3 Li at 3.03 Å and 3 K at 3.43 Å", "I2": "1 Mg at 2.97 Å, 2 Li at 3.03 Å and 2 K at 3.44 Å"}, "lowest_mixture_of_other_formulas": [{"formula": "K2LiI3", "space_group": "Pnma", "share_of_atoms": 0.6, "formation_energy_eV_per_atom": -1.585, "structure_is_from": "Alexandria"}, {"formula": "Li2MgI4", "space_group": "Cmmm", "share_of_atoms": 0.35, "formation_energy_eV_per_atom": -1.304, "structure_is_by_analogy": true}, {"formula": "MgI2", "space_group": "P-3m1", "share_of_atoms": 0.05, "formation_energy_eV_per_atom": -1.223, "structure_is_from": "the Materials Project"}], "energy_above_that_mixture_meV_per_atom": 30}, "notes_on_the_results": {"notes": ["Through its 6 I, Li shares edges with 4 Li and 2 Mg. Through its 6 I, Mg shares edges with 6 Li. That count leaves out K.", "No moments survive from a start with parallel spins.", "The band gap is direct, at Γ."], "on_the_method": {"known_error": "On compounds with a large volume per atom in our tests, it missed measured formation enthalpies by 0.06 eV per atom and volumes by 1.7% on average. Its competing phases and elements may have used any of our builds. Put on one zero, their energies agreed within 0.13 meV per atom in nine of ten, but about one magnetic run in fifty ended in another state."}}, "run_times": {"relaxation_and_ground_state": ["The learned potential PET-MAD, first guess at the structure, which DFT may not use (15 atoms): 7 s on 4 vCPUs (AMD EPYC).", "Our DFT code, r²SCAN+rVV10 single point, 2 runs (15 atoms): 12 s (16 k-points) and 22 s (25 k-points, spin-polarised) on 4 vCPUs (Intel Xeon).", "Our DFT code, r²SCAN+rVV10 relaxation, 2 runs (15 atoms): 14 s (108 k-points, 2 steps) and 15 s (25 k-points, 6 steps) on 16 vCPUs (Intel Xeon).", "Our DFT code, r²SCAN+rVV10 single point with band energies (15 atoms, 25 k-points, bands at 28 k-points): 8 s on 16 vCPUs (Intel Xeon).", "Our DFT code, r²SCAN+rVV10 single point with band energies (15 atoms, 25 k-points, bands at 3 k-points): 19 s on 4 vCPUs (Intel Xeon).", "Our DFT code, r²SCAN+rVV10+SOC single point with band energies, 2 runs (15 atoms, 16 k-points): 22 s (bands at 9 k-points) and 26 s (with a search for the band edges over many further k-points) on 16 vCPUs (Intel Xeon).", "Together these used 27 vCPU-minutes."]}}